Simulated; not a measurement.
{"formula": "C14H9CuN6S", "space_group": "Ama2", "property": "Bader charges", "method": {"name": "r²SCAN+rVV10, with Bader's analysis of the density", "program": "our DFT code", "known_error": "In our tests on over 100 crystals, our DFT code's and VASP's mean charges of an element differed by 0.01 e in the median, and by about 0.3 e at most, in perchlorates, where our DFT code's match a calculation with all the electrons."}, "notes": ["Sites are numbered by element in the order of the structure's list, and are given only where an element's atoms differ by 0.05 e or more.", "A Bader charge is not an oxidation state: in a salt it's usually smaller, and in an alloy it also counts how the atoms share the space.", "Our own script averages the atoms' charges, and gives any maximum of the density on a bond between two like atoms of a non-metal or metalloid to those atoms.", "The remaining notes are on the crystal's structure and ground state.", "r²SCAN+rVV10 puts Cu's and Ag's filled d levels too high, so such a compound's gap is typically 0.6 to 1.1 eV too narrow, and can close."], "structure": {"cell": {"a": 20.461, "b": 8.796, "c": 7.277}, "sites": [["Cu", "4b", 0.25, 0.0034, 0.0085], ["C", "4a", 0, 0, 0.149], ["C", "4b", 0.25, 0.1745, 0.6526], ["C", "8c", 0.0385, 0.4078, 0.3827], ["C", "8c", 0.083, 0.3053, 0.2838], ["C", "8c", 0.092, 0.3148, 0.0939], ["C", "8c", 0.1184, 0.1953, 0.3793], ["C", "8c", 0.1368, 0.2201, 0.0095], ["C", "8c", 0.1614, 0.1034, 0.2839], ["N", "4a", 0, 0, 0.7847], ["N", "4b", 0.25, 0.3045, 0.6156], ["N", "8c", 0.0397, 0.4021, 0.5671], ["N", "8c", 0.172, 0.1164, 0.1024], ["H", "4a", 0, 0, 0.2984], ["H", "8c", 0.0651, 0.3975, 0.014], ["H", "8c", 0.1128, 0.1828, 0.5263], ["H", "8c", 0.1461, 0.2277, 0.863], ["H", "8c", 0.1892, 0.0163, 0.3546], ["S", "4b", 0.25, -0.0078, 0.6972]], "relaxed_in": "r²SCAN+rVV10", "starting_structure": "a measured one from the Crystallography Open Database"}, "values": {"mean_charges_e": {"Cu": 0.79, "C": 0.43, "N": -1.3, "H": 0.09, "S": 0.14}, "charges_of_unlike_sites_e": {"C1": 1.22, "C2": 0.52, "C3": 1.15, "C4": 0.0, "C5": -0.01, "C6": -0.01, "C7": 0.53, "C8": 0.53, "N1": -1.27, "N2": -1.42, "N3": -1.27, "N4": -1.3}, "mean_basin_volumes_Å3": {"Cu": 13.0, "C": 9.5, "N": 16.1, "H": 6.4, "S": 27.9}}, "ground_state": {"method": "r²SCAN+rVV10", "program": "our DFT code", "energy_above_hull_meV_per_atom": 235, "magnetic_order": "none"}, "run_times": {"this_property": ["Our DFT code, r²SCAN+rVV10 single point with Bader charges (62 atoms, 72 k-points): 81 s on 16 vCPUs (AMD EPYC)."]}}